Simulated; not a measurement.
{"formula": "Nb12In3Sn", "space_group": "Pmmm", "property": "magnetic ground state among collinear orders", "method": {"name": "r²SCAN", "program": "dft", "known_error": "On metals with no moment on V to Ni or in an f shell in our tests, it told rightly whether a magnet has a net moment or is an antiferromagnet in 4 of 7, gave moments to 7 of 18 that have no magnetic order, and made weak magnets' moments several times too large. Its competing phases and elements may have used any of our builds. Put on one zero, their energies agreed within 0.13 meV per atom in nine of ten, but about one magnetic run in fifty ended in another state."}, "notes": ["The moments are spins alone, and a site's is that within a sphere whose radius is about 0.4 of its atom's shortest bond.", "A label such as Nb1 counts that element's sites, in the structure's order.", "The values with spin–orbit coupling rest on a further run, with no atom moved and the spins started along c. All the others leave it out.", "The polarisation is averaged over about 0.1 eV."], "caution": "Some of these results are doubtful; see the notes after them.", "structure": {"cell": {"a": 5.307, "b": 5.309, "c": 10.61}, "sites": [["Nb", "2m", 0, 0.2507, 0], ["Nb", "2n", 0, 0.2513, 0.5], ["Nb", "2s", 0.5, 0, 0.1236], ["Nb", "2s", 0.5, 0, 0.3745], ["Nb", "4x", 0.2503, 0.5, 0.2506], ["In", "1f", 0.5, 0.5, 0], ["In", "2q", 0, 0, 0.2504], ["Sn", "1h", 0.5, 0.5, 0.5]], "relaxed_in": "r²SCAN", "starting_structure": "a calculated one from the Alexandria database"}, "values": {"magnetic_order": "ferromagnetic", "kind_of_order_is_decided_in_this_method": false, "net_moment_μB_per_formula_unit": 2.1, "magnetisation_T": 0.082, "site_moments_μB": {"Nb1": 0.11, "Nb2": 0.09, "Nb3": 0.09, "Nb4": 0.1, "Nb5": 0.09}, "spin_polarisation_at_fermi_level_percent": 13, "with_spin_orbit": {"net_spin_moment_μB_per_formula_unit": 0.0}, "without_it_on_the_same_k_points": {"net_spin_moment_μB_per_formula_unit": 1.17}, "list_of_orders": [{"order": "parallel spins", "energy_meV_per_magnetic_atom": 0}, {"order": "no moments", "energy_meV_per_magnetic_atom": 1.1}]}, "ground_state": {"method": "r²SCAN", "program": "dft", "energy_above_hull_meV_per_atom": 27}, "notes_on_the_results": {"notes": ["By their coarse meshes of k-points, the list's energies can be several meV off.", "The magnetic order is undecided, since the lowest states are too close to rank with confidence. One of them has no moments, and the values are for another. DFT often gives a metal weak moments that the real one lacks, so this one's may not be real.", "This is the lowest state found from 11 collinear starts. The list's distances and energies, per Nb, are from rougher runs with fewer k-points, on the structure relaxed from parallel spins. With the full k-points, and relaxed only where that promised a gain, the best other state lies 1.2 meV per Nb higher.", "Its states at the Fermi level have no value with spin–orbit coupling, since the ground state and the further runs with it and without it don't all have the same net moment, which may or may not be the coupling's doing.", "The moments vanish in a run with spin–orbit coupling, so the magnetic order that is given may exist only without it."]}}